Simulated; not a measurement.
{"formula": "CaSi2B2O8", "space_group": "Pnma", "property": "vacancy", "of": {"defect": "B vacancy", "charge": 0}, "method": {"name": "r²SCAN supercell, relaxed in a fixed cell", "program": "dft", "known_error": "In 25 pure metals the vacancy's energy was 0.3 eV from the measured one on average and up to 1.1 eV off, and five vacancies other than O's in compounds with a gap were 0.2 to 1.1 eV too low; no alloy or metallic compound was checked, and of magnetic compounds only two oxides, whose O vacancies were 0.3 and 0.9 eV too high."}, "notes": ["It is in a supercell of 104 atoms that repeats every 11.2 Å.", "In the compound the chemical potential of B is at most its element's, and wherever it is lower, the vacancy costs less by as much.", "Only the neutral defect was calculated, though in a crystal with a gap a charged one may cost less.", "The remaining notes are on the crystal's structure and ground state.", "The gap in r²SCAN is typically 20 to 30% too narrow, by our tests."], "caution": "Some of these results are doubtful; see the notes after them.", "values": {"formation_energy_with_its_atom_put_in_its_element_eV": 11.07, "the_same_with_no_atom_moved_eV": 12.45, "element_as": "α-rhombohedral B (space group R-3m)", "change_of_net_moment_muB": 1.0}, "structure": {"cell": {"a": 8.038, "b": 7.734, "c": 8.773}, "sites": [["Ca", "4c", 0.1146, 0.25, 0.0769], ["Si", "8d", 0.0531, 0.0556, 0.6925], ["B", "8d", 0.2418, 0.0794, 0.4195], ["O", "4c", 0.3168, 0.25, 0.4288], ["O", "4c", 0.4859, 0.25, 0.8366], ["O", "8d", 0.1009, 0.0786, 0.3142], ["O", "8d", 0.126, 0.0423, 0.865], ["O", "8d", 0.1935, 0.0035, 0.5681]], "relaxed_in": "r²SCAN", "starting_structure": "a measured one from the Crystallography Open Database"}, "ground_state": {"method": "r²SCAN", "program": "dft", "energy_above_hull_meV_per_atom": 0, "magnetic_order": "none"}, "notes_on_the_results": {"notes": ["Relaxing moves the nearest atoms: 4 O by between 0.29 Å inwards and 0.39 Å outwards. The distances that shorten by 0.4 Å or more, to under 3.6 Å, are 1 Ca–O from 3.02 to 2.57 Å, 1 O–O from 2.42 to 1.47 Å, 1 O–Si from 3.35 to 2.60 Å, 1 O–Si from 3.06 to 2.61 Å, 1 O–Si from 3.31 to 2.88 Å, 2 O–O from 3.43 to 2.92 Å and 2 more, which may include new bonds.", "The crystal's gap in r²SCAN is 6.48 eV, and the vacancy leaves 2.0 electrons in it, about 0.5 eV above the valence band, and 1.0 empty states in it, about 2.0 eV above the valence band, and 2.0 empty states in it, about 4.5 eV above the valence band. Further filled levels lie up to about 0.2 eV above the valence band.", "Many real oxides, nitrides and halides trap a hole on one or two anions beside a cation's vacancy, and a functional without exact exchange tends to spread it. So such a vacancy's empty levels may lie much deeper in the gap, and nothing here shows that it is a shallow acceptor.", "A learned potential (PET-OMat) gave DFT its first guess. It also pushed the atoms around this vacancy to look for other minima, and the lowest that it reached in that way led DFT to the same energy as another starting structure. Eight further starting structures for DFT had a new bond between two of the vacancy's anions, or one anion moved into the empty site. Those gave no clearly lower form. Also relaxed: the same site from a starting structure with bonded anions, 0.39 eV higher (its largest move is O's 1.02 Å, its shortest new contact is O–O at 1.39 Å and its highest filled level lies about 1.0 eV above the valence band); the same site from the undistorted crystal, 0.48 eV higher (its largest move is O's 0.95 Å, its shortest new contact is O–O at 1.44 Å and its highest filled level lies about 0.6 eV above the valence band); the same site from a starting structure with an anion in the empty site, 0.53 eV higher (its largest move is O's 0.76 Å, its shortest new contact is O–O at 1.45 Å and its highest filled level lies about 0.5 eV above the valence band); the same site from a starting structure with bonded anions, 2.40 eV higher."]}, "run_times": {"this_property": ["The learned potential PET-OMat, relaxations of a supercell with a vacancy (103 atoms, 1 defect position): 1.9 min on 16 vCPUs (Intel Xeon).", "r²SCAN relaxation in a fixed cell, 23 runs (2×2×2 k-mesh): from 39 s (104 atoms, 6 steps) to 3.6 min (103 atoms, spin-polarised, 13 steps) on 16 vCPUs (Intel Xeon), summing to 41 min.", "r²SCAN single point, 24 runs (103 atoms, spin-polarised): from 40 s (2×2×2 k-mesh) to 1.8 min (16 k-points) on 16 vCPUs (Intel Xeon), summing to 23 min.", "r²SCAN single point, 2 runs (52 atoms): 28 s (32 k-points) and 31 s (16 k-points) on 4 vCPUs (Intel Xeon).", "Together these used 18 vCPU-hours.", "Its runs, timed or not, include those on the perfect crystal, but not any shared ones behind its element's energy."]}}